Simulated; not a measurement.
{"title": "First ligand exchange, on β-Si₃N₄(0001) with 6.0 NH₂ and 6.0 NH per nm²: As(NMe₂)₃ binds at N–H and loses NMe₂ as HNMe₂", "sort": "first ligand exchange", "process": "Steps of this sort occur in a precursor's half-cycle of atomic layer deposition. These molecules and this surface are one of many combinations that were calculated for comparison, and need not be a working process.", "equation": "N–H* + As(NMe₂)₃ → N–As(NMe₂)₂* + HNMe₂", "notation": "A star marks what is bound to the surface. NMe₂ is dimethylamido.", "surface": "β-Si₃N₄(0001) with 6.0 NH₂ and 6.0 NH per nm²", "molecules": ["As(NMe₂)₃, tris(dimethylamino)arsine", "HNMe₂, dimethylamine"], "series": [{"series": "on several surfaces: As(NMe₂)₃ binds at X–H and loses NMe₂ as HNMe₂", "what_changes": "the surface", "here": "β-Si₃N₄(0001) with 6.0 NH₂ and 6.0 NH per nm²"}, {"series": "on β-Si₃N₄(0001) with 6.0 NH₂ and 6.0 NH per nm²: M(NMe₂)₃ binds at N–H and loses NMe₂ as HNMe₂", "what_changes": "the central atom M", "here": "As"}, {"series": "on β-Si₃N₄(0001) with 6.0 NH₂ and 6.0 NH per nm²: AsL₃ binds at N–H and loses L as HL", "what_changes": "the ligand L", "here": "NMe₂"}], "method": {"slab": "The slab was cut from the bulk crystal, with five atomic planes. Its lowest layers are held at the bulk's places, and their cut bonds are capped with H. Its top was annealed with the learned potential PET-MAD-S 1.6, and r²SCAN+rVV10 then chose among several forms. The cell has r²SCAN+rVV10's own lattice constants. The crystal's own narrow channels run straight through the slab, to its held back. For this record DFT relaxed all but the 60 held atoms of the slab's 159 (Si₄₅N₆₉H₄₅), in a periodic cell of 13.16 by 13.16 Å at 120° (1.50 nm²) that is 27.5 Å high. Any DFT that went into making the slab beforehand, as for its lattice constants, was done in our DFT code, another plane-wave PAW code.", "dft": "Plane-wave PAW DFT in VASP 6.6.1, with a cutoff of 500 eV, the Γ point alone, Gaussian smearing of 0.01 eV and a dipole correction. Each gas is one molecule in a box, at the same cutoff. The PAW datasets are VASP's As_d, C_GW_new, H_GW, N_GW_new and Si, whose projectors are applied in real space on slabs. Structures were converged on r²SCAN+rVV10's own forces, to 0.03 eV/Å unless a doubt says otherwise, by our optimiser, in which a learned potential only chooses the next point. Each energy is then a single point from a fresh start, with its total moment held at a whole number. Where a closed shell on a slab had orbitals that polarise easily, or a narrow gap, a start with opposed moments was tried too, and a triplet if that won, if the gap was narrow or, in r²SCAN+rVV10, if one atom had filled and empty levels close together. A molecule with a small gap was tried at other total moments. Other methods began from r²SCAN+rVV10's moments, and on a slab kept an open shell's total. The lowest state is given, and that search can miss a lower one. The values in HSE06-D3(BJ), rev-vdW-DF2 and RPBE are such single points on r²SCAN+rVV10's structures, and not those methods' own minima or saddles. RPBE has no dispersion term, so can put a state that dispersion binds, as it does a large adsorbed molecule, far too high. Short launches in RPBE start each run, seed its spins, and print the charges of r²SCAN+rVV10's orbitals, which they then hold still. Their energies and forces, of which VASP can warn, aren't used.", "search": "Paths were searched with the potential PET-MAD (PET-MAD-S 1.6, learned from r²SCAN without spin), with D3(BJ) added. From 8 choices of reacting atoms it relaxed 224 poses with the bonds half made, tried to climb from 32 of them to saddles, and drove the bonds from 20 other starts, and found 25 paths, repeats included. The choices were of these sorts: at an NH₂ bonded to one Si, with that group's own hydrogen; at an NH bonded to two Si, with that group's own hydrogen; at an NH₂ bonded to one Si, whose proton is passed on by an NH bonded to two Si; at an NH bonded to two Si, whose proton is passed on by an NH₂ bonded to one Si. A second learned potential made 162 further searches for saddles and relaxed 200 poses of the adsorbed gas. 7 of the lowest paths were then tried in DFT. The record gives one that runs downhill from the gas if there is one, and otherwise the lowest, preferring those without side reactions. Each saddle has a negative curvature in DFT, and was followed down on both sides. A lower path, or another reaction altogether, may exist. Any barrier between the gas and the path's start wasn't searched for in DFT.", "clusters": "A value “on a cluster” is the slab's in HSE06-D3(BJ), plus the named method's less HSE06-D3(BJ)'s on C6H23AsN4Si, which is cut from each structure around the reacting atoms, with H on its 3 cut bonds. A gas is its own cluster. Those runs are PySCF's, all-electron and scalar-relativistic (X2C), with density fitting and no counterpoise correction. The functionals are in x2c-TZVPPall with added diffuse functions, and the VV10 and rVV10 terms are evaluated on densities that were converged without them. Whatever the cluster leaves out, such as most of a molecule's binding by dispersion, stays the hybrid's. As a test of the cut, the change from r²SCAN+rVV10 to HSE06-D3(BJ) in the barrier differs by 0.01 eV between cluster and slab, or 1% of that value. In six other cases, ωB97M-V's values on a cluster lay a mean 0.07 eV (6%) from its values on the whole slab in our DFT code, mostly binding more, and 0.19 eV (25%) for one adsorption.", "zero_point_terms": "They are harmonic, from the vibrations of 16 atoms at and around the reacting bonds, with all the others held. Each is for r²SCAN+rVV10's own states, and needn't suit a method whose value is between others. None is given for a value whose free molecule isn't wholly among those atoms. DFT's are from central differences of 0.03 Å, which soften the turning of an X–H, so that a free H₂'s or HF's reads up to about 200i cm⁻¹. "}, "known_errors": ["This sort of step missed our check against measurements. Against 4 measured apparent activation energies, of silanes with silica's OH and of water with Al–CH₃, with zero-point terms added, r²SCAN+rVV10 was off by 0.27 eV on average (31% of their mean size), and too low in 2. On the same structures the error was 0.26 eV (30%) in HSE06-D3(BJ), 0.28 eV (33%) in rev-vdW-DF2, 0.48 eV (56%) in RPBE. Of 5 differences over 0.3 eV between those cases, r²SCAN+rVV10 had the right sign in 3, and was off by 0.45 eV (55%) on average. One reference was measured in supercritical CO₂, and one is our slope through two measured rates. No barrier of a metal precursor, or on a nitride, was checked. As a rough test of energies, one molecule's ligand exchanges in r²SCAN+rVV10 released this share of a whole cycle's measured heat, which includes the film's condensation: 72% for Al₂O₃. These checks, and any counts of repeated searches, are from calculations in our DFT code, another code. On our DFT code's structures for 81 cases, VASP's barriers and energies differed from that code's by a mean 0.016 eV in r²SCAN+rVV10 (1.4% of their mean size), by 0.009 eV or less in HSE06-D3(BJ) and RPBE (under 1%), and by 0.031 eV in rev-vdW-DF2 (3%). In the 38 quickest of 64 cases that were repeated whole, r²SCAN+rVV10's values differed by a median 0.013 eV (1%). But three of those searches ended with another path or site, and had values up to fourfold, or 1.5 eV, apart.", "In 97 random steps of this kind, searched with one potential, a second search with twice the tries found a path more than 0.1 eV lower, or one with no barrier, in 16, where barriers averaged 0.9 eV. Three slower ones hadn't ended, and neither search can find a mechanism that wasn't among its routes.", "In our DFT code, a finer k-mesh moved barriers and reaction energies by under 0.01 eV on average (under 1%), and by 0.17 eV at most.", "Energies are electronic ones, extrapolated to no smearing, with no zero-point, thermal or entropy terms and no spin–orbit coupling. They hold for this slab and coverage, and the slab's size wasn't varied for this case."], "doubts": ["Some of these results are doubtful; see the notes after them."], "reacting_bonds": {"site_and_mechanism": "at an NH₂ bonded to one Si, with that group's own hydrogen", "bonds_to_form": ["H137–N171", "As160–N134"], "bonds_to_break": ["N134–H137"], "bonds_free_to_break_or_stay": ["As160–N171"]}, "outcome": "One saddle was found on the path.", "values": [{"quantity": "barrier", "definition": "The energy of the saddle less that of the adsorbed complex. The path itself starts 0.11 eV above the latter, and no barrier between those two was calculated.", "eV": {"r²SCAN+rVV10": 1.31, "HSE06-D3(BJ)": 1.39, "rev-vdW-DF2": 1.18, "RPBE": 1.49, "ωB97M-V on a cluster": 1.48}, "agreement": "The slab's 3 methods with dispersion span 0.21 eV, or 16% of r²SCAN+rVV10's value.", "zero_point_term_to_add_eV": {"r²SCAN+rVV10": -0.05}}, {"quantity": "saddle's energy from the gas", "definition": "The energy of the saddle less that of the reactants apart. It's negative where the saddle lies below the gas's level.", "eV": {"r²SCAN+rVV10": 0.66, "HSE06-D3(BJ)": 0.67, "rev-vdW-DF2": 0.65, "RPBE": 2.0, "ωB97M-V on a cluster": 0.78}, "agreement": "The slab's 3 methods with dispersion agree on the sign, and span 0.02 eV, or 3% of r²SCAN+rVV10's value. RPBE, without dispersion, has the same sign as r²SCAN+rVV10."}, {"quantity": "reverse barrier", "definition": "The energy of the saddle less that of the path's end.", "eV": {"r²SCAN+rVV10": 0.12, "HSE06-D3(BJ)": 0.1, "rev-vdW-DF2": 0.11, "RPBE": -0.02, "ωB97M-V on a cluster": 0.13}, "agreement": "The slab's 3 methods with dispersion span 0.02 eV, or 17% of r²SCAN+rVV10's value.", "zero_point_term_to_add_eV": {"r²SCAN+rVV10": -0.08}}, {"quantity": "largest rise", "definition": "Each method's own largest rise from one state to a later one, between the reactants and the products, among the states that it calculated. In r²SCAN+rVV10 it's from the adsorbed complex to the saddle.", "eV": {"r²SCAN+rVV10": 1.31, "HSE06-D3(BJ)": 1.39, "rev-vdW-DF2": 1.18, "RPBE": 2.02, "ωB97M-V on a cluster": 1.48}, "agreement": "The slab's 3 methods with dispersion span 0.21 eV, or 16% of r²SCAN+rVV10's value.", "zero_point_term_to_add_eV": {"r²SCAN+rVV10": -0.05}}, {"quantity": "adsorption energy", "definition": "The energy of the adsorbed complex less that of the reactants apart. It's negative where the gas binds, before it reacts. Only places near the reacting sites were searched.", "eV": {"r²SCAN+rVV10": -0.65, "HSE06-D3(BJ)": -0.72, "rev-vdW-DF2": -0.53, "RPBE": 0.5, "ωB97M-V on a cluster": -0.69}, "agreement": "The slab's 3 methods with dispersion agree on the sign, and span 0.19 eV, or 29% of r²SCAN+rVV10's value. RPBE, without dispersion, has the opposite sign to r²SCAN+rVV10."}, {"quantity": "reaction energy", "definition": "The energy of the products apart less that of the reactants apart. It's negative where the step releases energy. The surface after was relaxed from this path's end, and may not be in its lowest form.", "eV": {"r²SCAN+rVV10": -0.48, "HSE06-D3(BJ)": -0.63, "rev-vdW-DF2": -0.39, "RPBE": 0.28, "ωB97M-V on a cluster": -0.62}, "agreement": "The slab's 3 methods with dispersion agree on the sign, and span 0.24 eV, or 50% of r²SCAN+rVV10's value. RPBE, without dispersion, has the opposite sign to r²SCAN+rVV10."}, {"quantity": "reaction energy before anything leaves", "definition": "The energy of the path's end less that of the reactants apart.", "eV": {"r²SCAN+rVV10": 0.54, "HSE06-D3(BJ)": 0.57, "rev-vdW-DF2": 0.54, "RPBE": 2.02, "ωB97M-V on a cluster": 0.65}, "agreement": "The slab's 3 methods with dispersion agree on the sign, and span 0.03 eV, or 6% of r²SCAN+rVV10's value. RPBE, without dispersion, has the same sign as r²SCAN+rVV10."}, {"quantity": "desorption energy of what leaves", "definition": "The energy of the products apart less that of the path's end. It includes the surface's relaxation afterwards, and no barrier to it was searched for.", "eV": {"r²SCAN+rVV10": -1.02, "HSE06-D3(BJ)": -1.2, "rev-vdW-DF2": -0.93, "RPBE": -1.74, "ωB97M-V on a cluster": -1.28}, "agreement": "The slab's 3 methods with dispersion agree on the sign, and span 0.27 eV, or 26% of r²SCAN+rVV10's value. RPBE, without dispersion, has the same sign as r²SCAN+rVV10.", "zero_point_term_to_add_eV": {"r²SCAN+rVV10": -0.05}}], "rate_constants": {"about": "log₁₀ of rates in s⁻¹ over one saddle at one site, by harmonic transition-state theory. Each takes its method's energies, and r²SCAN+rVV10's quantum vibrations of the atoms that the zero-point terms cover, with those under 50 cm⁻¹ raised to that. The spread is that of the methods with dispersion. It isn't the whole error, since tunnelling, other paths, anharmonic motion and the other atoms' entropy are left out. None is given where a barrier is too low for the theory, or from a molecule that the method binds by under 3kT. They haven't been checked against measurements, and aren't rates of growth or etching.", "tables": [{"of": "From the adsorbed complex over the saddle. The molecule can desorb instead, so this doesn't rank gases by how readily they react.", "rates": [{"celsius": 100, "log10_per_second": {"r²SCAN+rVV10": -4.5, "HSE06-D3(BJ)": -5.6, "rev-vdW-DF2": -2.7, "RPBE": null, "ωB97M-V on a cluster": -6.8}, "spread_in_decades": 4.1}, {"celsius": 200, "log10_per_second": {"r²SCAN+rVV10": -0.9, "HSE06-D3(BJ)": -1.8, "rev-vdW-DF2": 0.5, "RPBE": null, "ωB97M-V on a cluster": -2.7}, "spread_in_decades": 3.2}, {"celsius": 300, "log10_per_second": {"r²SCAN+rVV10": 1.4, "HSE06-D3(BJ)": 0.7, "rev-vdW-DF2": 2.6, "RPBE": null, "ωB97M-V on a cluster": -0.1}, "spread_in_decades": 2.7}, {"celsius": 400, "log10_per_second": {"r²SCAN+rVV10": 3.0, "HSE06-D3(BJ)": 2.4, "rev-vdW-DF2": 4.0, "RPBE": null, "ωB97M-V on a cluster": 1.8}, "spread_in_decades": 2.2}]}]}, "notes": ["A separate search over sites and conformers found no product of this equation alone that lies more than 0.05 eV below this path's.", "HSE06-D3(BJ)'s exact exchange is on VASP's coarser grid (PRECFOCK = Fast). "], "states": {"about": "All of these are r²SCAN+rVV10's, unless a key names another method. An atom's number is its place in the cell, and a bonded neighbour is any atom within about 1.3 times the sum of the covalent radii, which at a saddle can be a mere contact. Energies count from the surface before the step, with any arriving gas far away. An imaginary wavenumber is from DFT's curvature along a direction that the optimiser's model gave, so its size is roughly a lower limit. Stiff vibrations are the harmonic ones above 1300 cm⁻¹, of the atoms around the reacting bonds alone. A slab's gap and edges are those of the whole thin slab at its k-points, surface states and underside included, so they aren't the material's own. Where a molecule has no bound empty level, its LUMO is a state of its box. The dipole is the whole cell's, and is positive where its positive end is on top. Bader's charges are from VASP's smooth valence density, in basins that critic2 found, and in tests lay up to 0.23 e from those of our DFT code (about 6% of Si's, and 10% of H's). ", "in_order": [{"state": "the surface before the step", "is": "a minimum", "lengths_Å": {"N134–H137": 1.01}, "stiff_vibrations_per_cm": [1526, 3502, 3602], "bonded_neighbours_Å": {"N134": "H140 1.01, H137 1.01, Si86 1.73", "H137": "N134 1.01"}, "bader_charges_e": {"N134": -1.65, "H137": 0.41}, "gap_eV": {"r²SCAN+rVV10": 3.7, "HSE06-D3(BJ)": 4.14}, "band_edges_from_the_vacuum_eV": {"r²SCAN+rVV10": {"highest_filled": -4.24, "lowest_empty": -0.54}, "HSE06-D3(BJ)": {"highest_filled": -4.87, "lowest_empty": -0.73}}, "dipole_e_Å": 0.75}, {"state": "the arriving gas", "is": "a molecule of AsC₆H₁₈N₃", "lengths_Å": {"As160–N171": 1.88}, "bonded_neighbours_Å": {"As160": "N180 1.86, N162 1.86, N171 1.88", "N171": "C172 1.46, C170 1.46, As160 1.88"}, "bader_charges_e": {"As160": 1.42, "N171": -1.21}, "homo_lumo_gap_eV": {"r²SCAN+rVV10": 4.43, "HSE06-D3(BJ)": 4.86}}, {"state": "the adsorbed complex", "is": "a minimum off the path, the lowest that was found with the gas whole, which may lie at another site", "energy_eV": -0.65, "lengths_Å": {"As160–N171": 1.88, "As160–H150": 2.87, "As160–H155": 2.92}, "bonded_neighbours_Å": {"H150": "N144 1.01", "H155": "N152 1.01", "As160": "N180 1.85, N162 1.87, N171 1.88", "N171": "C172 1.46, C170 1.46, As160 1.88"}, "bader_charges_e": {"H150": 0.47, "H155": 0.44, "As160": 1.44, "N171": -1.22, "sum over the atoms from the gas": 0.01}, "gap_eV": {"r²SCAN+rVV10": 3.63, "HSE06-D3(BJ)": 4.05}, "dipole_e_Å": 0.72}, {"state": "the path's start", "is": "a minimum", "energy_eV": -0.54, "lengths_Å": {"H137–N171": 2.51, "As160–N134": 3.6, "N134–H137": 1.01, "As160–N171": 1.86}}, {"state": "the saddle", "is": "a saddle", "energy_eV": 0.66, "lengths_Å": {"H137–N171": 1.12, "As160–N134": 2.44, "N134–H137": 1.56, "As160–N171": 2.07}, "angles_deg": {"N134–H137–N171": 144, "As160–N171–H137": 84, "H137–N134–As160": 64, "N171–As160–N134": 68}, "bonded_neighbours_Å": {"N134": "H140 1.02, Si86 1.70, As160 2.44", "H137": "N171 1.12", "As160": "N180 1.88, N162 1.89, N171 2.07, N134 2.44", "N171": "H137 1.12, C172 1.46, C170 1.46, As160 2.07"}, "bader_charges_e": {"N134": -1.79, "H137": 0.52, "As160": 1.44, "N171": -1.23}, "gap_eV": {"r²SCAN+rVV10": 3.2, "HSE06-D3(BJ)": 3.76}, "dipole_e_Å": 0.98}, {"state": "the path's end", "is": "a minimum", "energy_eV": 0.54, "lengths_Å": {"H137–N171": 1.02, "As160–N134": 2.06, "N134–H137": 2.18, "As160–N171": 2.28}, "bonded_neighbours_Å": {"N134": "H140 1.02, Si86 1.71, As160 2.06", "H137": "N171 1.02", "As160": "N180 1.87, N162 1.98, N134 2.06, N171 2.28", "N171": "H137 1.02, C170 1.46, C172 1.46, As160 2.28"}, "bader_charges_e": {"N134": -1.75, "H137": 0.48, "As160": 1.41, "N171": -1.19}, "gap_eV": {"r²SCAN+rVV10": 3.16, "HSE06-D3(BJ)": 3.92}, "dipole_e_Å": 0.7}, {"state": "the surface after the step", "is": "a minimum", "lengths_Å": {"As160–N134": 1.83}, "stiff_vibrations_per_cm": [3440], "bonded_neighbours_Å": {"N134": "H140 1.02, Si86 1.73, As160 1.83", "As160": "N134 1.83, N162 1.88, N180 1.88"}, "bader_charges_e": {"N134": -1.73, "As160": 1.44}, "gap_eV": {"r²SCAN+rVV10": 3.74, "HSE06-D3(BJ)": 4.17}, "band_edges_from_the_vacuum_eV": {"r²SCAN+rVV10": {"highest_filled": -4.41, "lowest_empty": -0.67}, "HSE06-D3(BJ)": {"highest_filled": -5.03, "lowest_empty": -0.86}}, "dipole_e_Å": 0.62}, {"state": "the leaving gas", "is": "a molecule of C₂H₇N", "lengths_Å": {"H137–N171": 1.01}, "bonded_neighbours_Å": {"H137": "N171 1.01", "N171": "H137 1.01, C170 1.45, C172 1.45"}, "bader_charges_e": {"H137": 0.4, "N171": -1.14}, "homo_lumo_gap_eV": {"r²SCAN+rVV10": 5.13, "HSE06-D3(BJ)": 5.61}}]}, "structures": {"about": "Positions in Å of the reacting groups and the atoms that hold them, with the vacuum along +z. The slab is periodic in its plane, so two bonded atoms may be printed a cell apart. The minima and saddles are r²SCAN+rVV10's."}, "notes_on_the_results": {"doubts": ["The products apart lie below the path's end, so the surface or the molecule has rearranged, and the desorption energy is no plain binding energy."]}, "run_times": ["search for the step's paths with the learned potential PET-MAD and D3(BJ) (187 atoms): 11,166 s on 16 vCPUs (AMD EPYC).", "first guesses at the step's saddles with the learned potential PET-MAD and D3(BJ) (187 atoms): 895 s on 16 vCPUs (AMD EPYC).", "searches for saddles and their ends with a learned potential, and not DFT, 3 runs (187 atoms): 38 to 249 s each on one shared H100.", "relaxations with a learned potential, and not DFT, 2 runs (177 to 187 atoms): 28 to 79 s each on one shared H100.", "checks of the proposed structures with the learned potential PET-MAD and D3(BJ), 2 runs (187 atoms): 89 to 364 s each on 8 vCPUs (AMD EPYC).", "search for the lowest product with the learned potential PET-MAD and D3(BJ) (187 atoms): 1,308 s on 16 vCPUs (AMD EPYC).", "single points of a molecule or a capped cluster in HSE06-D3(BJ), ωB97M-V, r²SCAN+rVV10, in a triple-zeta basis, in PySCF, 4 runs (7 to 28 atoms): 25 to 315 s each on 8 vCPUs (AMD EPYC).", "single points of a molecule or a capped cluster in HSE06-D3(BJ), ωB97M-V, r²SCAN+rVV10, in a triple-zeta basis, in PySCF, 3 runs (35 atoms): 329 to 374 s each on 16 vCPUs (AMD EPYC, Intel Xeon)."]}